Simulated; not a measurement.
{"formula": "Cu2MgSiSe4", "space_group": "I-42m", "property": "lattice thermal conductivity", "of": {"temperature_K": 300}, "method": {"name": "the phonons' Boltzmann equation with three-phonon, four-phonon and isotope scattering, and wave-like tunnelling between branches, on forces from r²SCAN", "program": "The DFT code, phono3py 4.13 and FourPhonon 1.3, with our own scripts for the force constants", "known_error": "In our test of r²SCAN near 300 K on 44 crystals that are bonded in three dimensions, it lay typically 13% above single crystals' measured values and 50% above polycrystals', and one in ten was off by a factor of 2."}, "notes": ["The crystal is taken as perfectly ordered, and any mixing of its elements on one kind of site, as in a solid solution, would usually lower the conductivity, and greatly if their masses differ widely.", "The conductivity is a mean over directions, for the perfect lattice as it is at 0 K, whether or not that survives to this temperature.", "The force constants were fitted to the forces in 140 randomly displaced supercells, with Born charges found by perturbation theory with r²SCAN.", "The strongest bonds set the cubic forces' share, which says little of a loosely held atom.", "The carriers' medians are weighted by the heat that each mode carries, and that of the free path needn't be the product of the other two. These medians follow whichever modes still carry the heat, so more scattering can raise them.", "Branches are counted from the lowest at each wavevector.", "The phonons' mesh has 1,210 wavevectors, and a listed mode's share of the heat is that of all its equivalent wavevectors together. The modes nearest Γ also stand for the longer waves that the mesh misses, so their shares, and those of the lowest frequencies, depend on the mesh. The four-phonon rates are sampled at random, so the lifetime and share of a mode that is scattered mostly that way can be far off.", "Tunnelling between branches is in the conductivity, and is left out of the shares of the heat and of the medians.", "The grains' walls are taken to scatter every phonon. The values by axis within one grain have the bulk crystal's tunnelling.", "Wavevectors q are in the reciprocal axes of the conventional cell.", "The remaining notes are on the crystal's structure and ground state.", "r²SCAN puts Cu's and Ag's filled d levels too high, so such a compound's gap is typically 0.6 to 1.1 eV too narrow, and can close."], "values": {"conductivity_W_per_m_K": 4.6, "conductivity_by_axis_W_per_m_K": {"a": 4.8, "b": 4.8, "c": 4.0}, "isotopically_pure_conductivity_W_per_m_K": 4.6, "conductivity_in_100_nm_grains_W_per_m_K": 2.2, "conductivity_by_axis_within_one_100_nm_grain_W_per_m_K": {"a": 2.4, "b": 2.4, "c": 1.8}, "frequency_below_which_heat_is_carried_in_100_nm_grains_cm-1": {"50%": 46, "90%": 119}, "percent_of_heat_by_the_lowest_three_branches_in_100_nm_grains": 70, "lattice_thermal_diffusivity_mm2_per_s": 2.6, "isochoric_heat_capacity_MJ_per_m3_K": 1.74, "heat_carriers": {"median_free_path_nm": 120, "median_speed_km_per_s": 2.3, "median_lifetime_ps": 45, "percent_of_heat_capacity_that_carries_half_the_heat": 0.35}, "frequency_below_which_heat_is_carried_cm-1": {"50%": 30, "90%": 81}, "percent_of_heat_by_frequency_cm-1": {"0 to 20": 25, "20 to 40": 42, "40 to 60": 18, "60 to 80": 5, "80 to 100": 3, "100 to 120": 2, "over 120": 5}, "percent_of_heat_by_branch": {"1": 36, "2": 29, "3": 20, "4": 1, "5": 2, "6": 3, "7 to 24": 9}, "modes_that_carry_the_most_heat": [{"branch": 1, "at": "q = (1/11, 0, 0)", "equivalent_wavevectors": 4, "frequency_cm-1": 14, "speed_km_per_s": 2.5, "lifetime_ps": 370, "percent_of_heat": 7.1}, {"branch": 2, "at": "q = (1/11, 0, 0)", "equivalent_wavevectors": 4, "frequency_cm-1": 15, "speed_km_per_s": 2.7, "lifetime_ps": 220, "percent_of_heat": 4.7}, {"branch": 3, "at": "q = (1/11, 0, 0)", "equivalent_wavevectors": 4, "frequency_cm-1": 23, "speed_km_per_s": 4.3, "lifetime_ps": 84, "percent_of_heat": 4.6}, {"branch": 1, "at": "q = (1/11, 0, 1/5)", "equivalent_wavevectors": 8, "frequency_cm-1": 15, "speed_km_per_s": 1.8, "lifetime_ps": 230, "percent_of_heat": 4.4}, {"branch": 3, "at": "q = (1/11, 0, 1/5)", "equivalent_wavevectors": 8, "frequency_cm-1": 38, "speed_km_per_s": 4.3, "lifetime_ps": 39, "percent_of_heat": 4.2}, {"branch": 2, "at": "q = (1/11, 0, 1/5)", "equivalent_wavevectors": 8, "frequency_cm-1": 23, "speed_km_per_s": 2.6, "lifetime_ps": 81, "percent_of_heat": 3.2}, {"branch": 1, "at": "q = (1/11, 1/11, 1/5)", "equivalent_wavevectors": 8, "frequency_cm-1": 20, "speed_km_per_s": 2.0, "lifetime_ps": 150, "percent_of_heat": 2.9}, {"branch": 3, "at": "q = (1/11, 1/11, 0)", "equivalent_wavevectors": 4, "frequency_cm-1": 35, "speed_km_per_s": 4.3, "lifetime_ps": 46, "percent_of_heat": 2.3}], "heat_capacity_weighted_anharmonic_linewidth_percent_of_frequency": 2.2, "cubic_forces_at_classical_thermal_displacements_percent_of_harmonic": 21, "four_phonon_percent_of_heat_carrying_phonons_scattering": 16, "tunnelling_percent_of_conductivity": 2}, "structure": {"cell": {"a": 5.681, "c": 10.869}, "sites": [["Cu", "4d", 0, 0.5, 0.25], ["Mg", "2a", 0, 0, 0], ["Si", "2b", 0, 0, 0.5], ["Se", "8i", 0.228, 0.228, 0.3718]], "relaxed_in": "r²SCAN", "starting_structure": "a calculated one from the Open Quantum Materials Database"}, "ground_state": {"method": "r²SCAN", "program": "dft", "energy_above_hull_meV_per_atom": 15, "magnetic_order": "none"}, "notes_on_the_results": {"notes": ["The conductivity would be 20% higher without four-phonon scattering, and 1% lower in the relaxation-time approximation.", "Our own correction for the longest sound waves, which phono3py's mesh samples poorly, gives 17% of the conductivity.", "Tunnelling isn't calculated again for the mean values without four-phonon scattering, with one isotope of each element and in grains, but is held at 0.11 W/(m K).", "By the fitted force constants, the lowest optical mode at Γ is 63 cm⁻¹, moving the atoms mostly perpendicular to c, with 56% of its kinetic energy on Se, 30% on Cu and 12% on Mg; and the lowest mode of the waves that double the cell, at q = (1/2, 1/2, 0), is 45 cm⁻¹, moving the atoms mostly perpendicular to c, with 55% of its kinetic energy on Cu and 45% on Se.", "A separate calculation of its harmonic spectrum, by frozen waves, found no imaginary mode at its own wavevectors."]}, "run_times": {"this_property": ["Drawing of randomly displaced supercells: 1 s on 4 vCPUs (AMD EPYC).", "r²SCAN single point, 54 runs: from 11 s (40 atoms, 9 k-points) to 23 s (40 atoms, 16 k-points) on 16 vCPUs (AMD EPYC), summing to 14 min.", "r²SCAN single point, 90 runs: from 16 s (24 atoms, 12 k-points) to 56 s (32 atoms, 12 k-points) on 4 vCPUs (AMD EPYC), summing to 51 min.", "r²SCAN DFPT permittivity and Born charges with their ground state (8 atoms, 147 k-points, further k-points of its own for the field's response): 19 s on 16 vCPUs (AMD EPYC).", "phono3py and FourPhonon, phonon Boltzmann transport with three-phonon scattering and randomly sampled four-phonon processes, after a fit of force constants to given forces (8 atoms, 1,210 three-phonon q-points): 1.9 min on 16 vCPUs (AMD EPYC).", "Together these used 7.9 vCPU-hours."]}}